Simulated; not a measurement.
{"formula": "La2PdSn8", "space_group": "P4/mmm", "property": "relaxed structure and formation energy", "method": {"name": "r²SCAN", "program": "dft", "known_error": "On alloys and other crystals with few anions or none in our tests, it missed measured formation enthalpies by 0.05 eV per atom and volumes by 1.5% on average. Its competing phases and elements may have used any of our builds. Put on one zero, their energies agreed within 0.13 meV per atom in nine of ten, but about one magnetic run in fifty ended in another state."}, "notes": ["A learned potential took the relaxation's first steps, and DFT finished it. No distortion of lower symmetry was looked for, except any that an order of spins or orbitals brings, so the crystal may be unstable against one.", "The values with spin–orbit coupling rest on a further run, with no atom moved. All the others leave it out.", "The hull is built from a list of measured and predicted phases of these elements, in the same method. Most of those were relaxed by a learned potential and then loosely by DFT, which in a few left the potential's cell as it was.", "In our tests the cohesive energies of 22 transition metals missed by 0.4 eV per atom on average, and a compound carries its elements' errors in proportion.", "The states at the Fermi level are averaged over about 0.1 eV.", "A label such as Sn1 counts that element's sites, in the structure's order.", "The formation energy is relative to double hcp La, fcc Pd (ferromagnetic in r²SCAN, unlike the real metal; the moments lower that metal by about 10 meV per Pd atom) and grey Sn.", "Our list of phases has no other structure of this formula, so none was compared.", "r²SCAN puts grey tin, the reference for Sn, about 0.1 eV per atom too far below white tin, the metal (against the real difference in Mehl et al., arXiv:2010.07168). So a metal's formation energy can be about 0.1 eV too high for each Sn atom, as our fit to measured intermetallics also finds, with a wide scatter. That changes its energy above the hull only where elemental Sn is a competing phase."], "structure": {"cell": {"a": 4.804, "c": 12.599}, "sites": [["La", "2g", 0, 0, 0.3144], ["Pd", "1a", 0, 0, 0], ["Sn", "2e", 0, 0.5, 0.5], ["Sn", "2h", 0.5, 0.5, 0.306], ["Sn", "4i", 0, 0.5, 0.1215]], "relaxed_in": "r²SCAN", "before_relaxation": {"source": "a calculated one from the Alexandria database", "space_group": "P4/mmm", "cell": {"a": 4.819, "c": 12.652}, "sites": [["La", "2g", 0, 0, 0.3138], ["Pd", "1a", 0, 0, 0], ["Sn", "2e", 0, 0.5, 0.5], ["Sn", "2h", 0.5, 0.5, 0.3084], ["Sn", "4i", 0, 0.5, 0.1228]]}}, "values": {"formation_energy_eV_per_atom": -0.448, "energy_above_hull_meV_per_atom": 98, "cohesive_energy_eV_per_atom": 3.91, "band_gap_eV": 0.0, "states_at_fermi_level_per_eV_per_atom": 0.57, "unenhanced_sommerfeld_coefficient_mJ_per_K2_per_mol_of_atoms": 1.34, "density_g_per_cm3": 7.62, "volume_Å3_per_atom": 26.43, "magnetic_order": "none", "formation_energy_with_spin_orbit_eV_per_atom": -0.446, "band_gap_with_spin_orbit_eV": 0.0, "states_at_fermi_level_with_spin_orbit_per_eV_per_atom": 0.57, "dimensions_of_bonding": 3, "is_polar": false, "nearest_neighbours_Å": {"Pd–Sn": 2.85, "Sn–Sn": 3.06, "La–Sn": 3.35}, "neighbours": {"La": "12 Sn (4 at 3.35, 4 at 3.40 and 4 at 3.42 Å) [cuboctahedron]", "Pd": "8 Sn at 2.85 Å [cube]", "Sn1": "4 La at 3.35 Å and 8 Sn (4 at 3.40 and 4 at 3.43 Å) [cuboctahedron]", "Sn2": "8 Sn (4 at 3.34 and 4 at 3.43 Å) and 4 La at 3.40 Å", "Sn3": "2 Pd at 2.85 Å, 7 Sn (1 at 3.06, 2 at 3.34 and 4 at 3.40 Å) and 2 La at 3.42 Å"}, "shortest_distances_of_other_pairs_Å": {"La–Pd": 3.96}, "lowest_mixture_of_other_formulas": [{"formula": "La2PdSn6", "space_group": "Cmce", "share_of_atoms": 0.818, "formation_energy_eV_per_atom": -0.668, "structure_is_by_analogy": true}, {"formula": "Sn", "share_of_atoms": 0.182}], "energy_above_that_mixture_meV_per_atom": 98}, "notes_on_the_results": {"notes": ["No moments survive from a start with parallel spins."]}, "run_times": {"relaxation_and_ground_state": ["The learned potential PET-MAD, first guess at the structure, which DFT may not use (11 atoms): 10 s on 4 vCPUs (AMD EPYC).", "r²SCAN single point, 4 runs (11 atoms): from 11 s (100 k-points, light settings) to 26 s (300 k-points) on 4 vCPUs (AMD EPYC), summing to 68 s.", "r²SCAN relaxation, 2 runs (11 atoms): 13 s (128 k-points, 7 steps) and 17 s (300 k-points, 5 steps) on 16 vCPUs (AMD EPYC).", "r²SCAN single point with band energies (11 atoms, 144 k-points, bands at 102 k-points): 10 s on 16 vCPUs (AMD EPYC).", "r²SCAN single point with density of states (11 atoms, 72 k-points, 576-point k-mesh for the density of states): 26 s on 4 vCPUs (AMD EPYC).", "r²SCAN+SOC single point with density of states (11 atoms, 72 k-points, 576-point k-mesh for the density of states): 27 s on 16 vCPUs (AMD EPYC).", "Together these used 25 vCPU-minutes."]}}